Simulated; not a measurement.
{"formula": "Ba2AlRuO6", "space_group": "Fm-3m", "property": "lattice thermal conductivity", "of": {"temperature_K": 600}, "method": {"name": "the phonons' Boltzmann equation with three-phonon, four-phonon and isotope scattering but none by spins, and wave-like tunnelling between branches, on forces from r²SCAN", "program": "The DFT code, phono3py 4.13 and FourPhonon 1.3, with our own scripts for the force constants", "known_error": "In our test of r²SCAN near 300 K on 7 crystals with such strongly damped phonons, it was typically a factor of 1.4 from the measured value, and mostly too low. None of those was a metal or a magnet, or held hydrogen."}, "notes": ["The crystal is taken as perfectly ordered, and any mixing of its elements on one kind of site, as in a solid solution, would usually lower the conductivity, and greatly if their masses differ widely.", "The conductivity is a mean over directions, for the perfect lattice as it is at 0 K, whether or not that survives to this temperature.", "The force constants were fitted to the forces in 26 randomly displaced supercells, with Born charges found by perturbation theory with PBEsol+U, on the crystal as relaxed in that, with a U of 3.5 eV on Ru.", "The strongest bonds set the cubic forces' share, which says little of a loosely held atom.", "The carriers' medians are weighted by the heat that each mode carries, and that of the free path needn't be the product of the other two. These medians follow whichever modes still carry the heat, so more scattering can raise them.", "Branches are counted from the lowest at each wavevector.", "The phonons' mesh has 729 wavevectors, and a listed mode's share of the heat is that of all its equivalent wavevectors together. The modes nearest Γ also stand for the longer waves that the mesh misses, so their shares, and those of the lowest frequencies, depend on the mesh.", "Tunnelling between branches is in the conductivity, and is left out of the shares of the heat and of the medians.", "The heat capacity and the diffusivity too are the vibrations' alone.", "Wavevectors q are in the reciprocal axes of the conventional cell.", "The remaining notes are on the crystal's structure and ground state.", "r²SCAN can choose the wrong magnetic order, or give one to a crystal that really has none."], "caution": "Some of these results are doubtful; see the notes after them.", "structure": {"cell": {"a": 7.894}, "sites": [["Ba", "8c", 0.25, 0.25, 0.25], ["Al", "4a", 0, 0, 0], ["Ru", "4b", 0.5, 0.5, 0.5], ["O", "24e", 0.2485, 0, 0]], "relaxed_in": "r²SCAN", "starting_structure": "a calculated one from the Alexandria database"}, "values": {"conductivity_W_per_m_K": 4.2, "isotopically_pure_conductivity_W_per_m_K": 4.2, "conductivity_in_100_nm_grains_W_per_m_K": 3.2, "frequency_below_which_heat_is_carried_in_100_nm_grains_cm-1": {"50%": 91, "90%": 327}, "percent_of_heat_by_the_lowest_three_branches_in_100_nm_grains": 68, "lattice_thermal_diffusivity_mm2_per_s": 1.3, "isochoric_heat_capacity_MJ_per_m3_K": 3.17, "heat_carriers": {"median_free_path_nm": 20, "median_speed_km_per_s": 3.6, "median_lifetime_ps": 4.2, "percent_of_heat_capacity_that_carries_half_the_heat": 0.53}, "frequency_below_which_heat_is_carried_cm-1": {"50%": 69, "90%": 276}, "percent_of_heat_by_frequency_cm-1": {"0 to 50": 19, "50 to 100": 50, "100 to 150": 12, "150 to 200": 2, "200 to 250": 4, "250 to 300": 4, "300 to 350": 3, "350 to 400": 3, "over 400": 3}, "percent_of_heat_by_branch": {"1": 19, "2": 31, "3": 27, "4": 1, "5": 1, "6": 2, "7 to 30": 19}, "modes_that_carry_the_most_heat": [{"branch": 3, "at": "q = (1/9, 1/9, 1/9)", "equivalent_wavevectors": 8, "frequency_cm-1": 57, "speed_km_per_s": 6.7, "lifetime_ps": 16, "percent_of_heat": 13.8}, {"branch": 1, "at": "q = (2/9, 0, 0)", "equivalent_wavevectors": 6, "frequency_cm-1": 40, "speed_km_per_s": 4.1, "lifetime_ps": 33, "percent_of_heat": 7.5}, {"branch": 2, "at": "q = (2/9, 0, 0)", "equivalent_wavevectors": 6, "frequency_cm-1": 40, "speed_km_per_s": 4.1, "lifetime_ps": 33, "percent_of_heat": 7.5}, {"branch": 2, "at": "q = (2/9, 2/9, 0)", "equivalent_wavevectors": 12, "frequency_cm-1": 56, "speed_km_per_s": 3.9, "lifetime_ps": 19, "percent_of_heat": 6.4}, {"branch": 2, "at": "q = (1/3, 1/9, 1/9)", "equivalent_wavevectors": 24, "frequency_cm-1": 62, "speed_km_per_s": 3.6, "lifetime_ps": 9.3, "percent_of_heat": 4.9}, {"branch": 3, "at": "q = (2/9, 2/9, 0)", "equivalent_wavevectors": 12, "frequency_cm-1": 87, "speed_km_per_s": 5.7, "lifetime_ps": 4.2, "percent_of_heat": 3.0}, {"branch": 3, "at": "q = (1/3, 1/9, 1/9)", "equivalent_wavevectors": 24, "frequency_cm-1": 98, "speed_km_per_s": 5.2, "lifetime_ps": 2.5, "percent_of_heat": 2.9}, {"branch": 1, "at": "q = (1/3, 1/9, 1/9)", "equivalent_wavevectors": 24, "frequency_cm-1": 57, "speed_km_per_s": 3.6, "lifetime_ps": 3.8, "percent_of_heat": 2.1}], "heat_capacity_weighted_anharmonic_linewidth_percent_of_frequency": 5.4, "cubic_forces_at_classical_thermal_displacements_percent_of_harmonic": 23, "four_phonon_percent_of_heat_carrying_phonons_scattering": 10, "tunnelling_percent_of_conductivity": 15}, "ground_state": {"method": "r²SCAN", "program": "dft", "energy_above_hull_meV_per_atom": 28, "magnetic_order": "antiferromagnetic"}, "notes_on_the_results": {"notes": ["The forces are those of the antiferromagnetic state that was calculated, at 0 K. Its spins then have less symmetry than the crystal, so the fit averages the force constants over their domains, and misses the harmonic forces by 1.5%. Heat that the spins carry is left out, and so is their scattering of phonons. That scattering would lower the lattice's part, above all where the spins are disordered. In our test at 300 K, MnF₂, MnO and MnTe, and NiO and Fe₂O₃ with a U, came out at 0.7 to 1.4 times their measured conductivities, but Cr₂O₃ at 3.4 times.", "The conductivity would be 10% higher without four-phonon scattering, and 1% lower in the relaxation-time approximation.", "Our own correction for the longest sound waves, which phono3py's mesh samples poorly, gives 14% of the conductivity.", "The grains' walls are taken to scatter every phonon. The conductivity in grains includes 0.63 W/(m K) of tunnelling, which was calculated again with the walls' scattering added to the modes' widths.", "Tunnelling isn't calculated again for the mean values without four-phonon scattering and with one isotope of each element, but is held at 0.63 W/(m K).", "By the fitted force constants, the lowest optical mode at Γ is 142 cm⁻¹, with 100% of its kinetic energy on Ba; and the lowest mode of the waves that double the cell, at L, is 105 cm⁻¹, moving the atoms mostly across the wavevector, with 75% of its kinetic energy on Ba and 16% on Ru. A mode can be low because its atoms are heavy, so these shares needn't show which atom is held most loosely.", "At 600 K its phonons are strongly damped. Heat then also shifts their frequencies, which is left out, and can change the value by a third or more.", "A separate calculation of its harmonic spectrum, by frozen waves, found no imaginary mode at its own wavevectors.", "The remaining notes are on the crystal's structure and ground state.", "The crystal lies 28 meV per atom above another structure of this formula, one from our own calculations in space group P-3m1.", "Without a U, the gap in r²SCAN of a compound with moments on an open d shell can be several times too narrow.", "The ground state leaves out spin–orbit coupling, which is strong on Ru, and can change or remove the moments, and with them the order and any gap."]}, "run_times": {"this_property": ["Drawing of randomly displaced supercells: 1 s on 4 vCPUs (AMD EPYC).", "r²SCAN single point, 30 runs (spin-polarised): from 16 s (60 atoms, 2×2×2 k-mesh) to 61 s (100 atoms, 12 k-points) on 16 vCPUs (AMD EPYC), summing to 17 min.", "PBEsol+U single point, 3 runs (20 atoms, spin-polarised): from 8 s (36 k-points) to 25 s (256 k-points) on 4 vCPUs (AMD EPYC), summing to 52 s.", "PBEsol+U relaxation (20 atoms, 72 k-points, spin-polarised, 5 steps): 7 s on 16 vCPUs (AMD EPYC).", "PBEsol+U single point with band energies, 2 runs (20 atoms, 150 k-points, spin-polarised): 12 s (bands at 19 k-points) and 17 s (bands at 80 k-points) on 16 vCPUs (AMD EPYC).", "PBEsol+U single point with band energies (20 atoms, 150 k-points, bands at 6 k-points, spin-polarised): 19 s on 4 vCPUs (AMD EPYC).", "PBEsol+U DFPT permittivity and Born charges with their ground state (20 atoms, 96 k-points, further k-points of its own for the field's response, spin-polarised): 44 s on 16 vCPUs (AMD EPYC).", "phono3py and FourPhonon, phonon Boltzmann transport with three-phonon scattering and randomly sampled four-phonon processes, after a fit of force constants to given forces (10 atoms, 729 three-phonon q-points): 66 s on 16 vCPUs (AMD EPYC).", "Together these used 5.1 vCPU-hours."]}}